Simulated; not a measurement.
{"material": "amorphous Al₀.₅Y₀.₅O₁.₀₉N₀.₂₇ on GaN", "family": "amorphous insulators on GaN and silicon carbide", "design": {"channel": "GaN", "host": "Y", "guest": "Al", "share": 0.5, "nitrogen": 0.2}, "what": "one periodic stack of amorphous Al₀.₅Y₀.₅O₁.₀₉N₀.₂₇ and GaN(0001), with two interfaces", "formula": "Al25Ga120Y25H18N136O60", "method": "Quenched from the melt with the learned potential PET-MAD, and partly relaxed in r²SCAN with the channel's inner planes held. The barriers use this stack's line-up, HSE06 edges for the channel, and dielectric-dependent PBE0 edges for the vibrating glass. The channel is two mirrored halves, whose backs are capped with hydrogen and face each other across a gap.", "check_against_measurements": {"summary": "Barriers for holes were compared with 18 photoemission values from three groups, mostly of simple oxides on GaN. A change of insulator within one group's values was 0.63 eV off, against 1.03 eV for predicting no change, but among the metal oxides alone it was hardly better than predicting no change. Barriers for electrons failed the same check (1.6 eV off, no better than no change), and oxynitrides, the interface's own dipole and the other properties are unchecked.", "properties": {"barrier for holes": {"bar": "missed, with an error in a change of 0.63 eV, where 0.5 was allowed and predicting no change gives 1.03", "least_change_taken_as_resolved": "0.65 eV"}}, "failed": {"barrier for electrons": "an error in a change of 1.63 eV, against a bar of 0.50 and 1.60 for predicting no change"}}, "known_limit": "Against 12 measured cases on GaN and SiC, ten of this method's conduction edges were within about 0.8 eV, as often high as low. MgO's was about 3 eV too low, and that of an oxide of Al and Ti 1.5 eV too high. So a change in the barrier for electrons between insulators was no better than predicting none.", "caveats": ["By our own rule, a cell is partly crystallised if its cations' strongest Bragg peak is over half a perfect crystal's. Glassy ones have 0.15 to 0.4 of it, and some lie between.", "The hybrid's gaps of these glasses can miss those of real films by about 2 eV either way. Silica's is 9.9 eV against a measured 8.9 (Afanas'ev and Stesmans, 2000), and MgO's barriers on GaN are 2.3 eV for holes and 0.1 for electrons, against a measured 1.2 and 2.8 (Supardan and colleagues, 2019)."], "against_photoemission": "This very pair wasn't compared. In the check's Al₂O₃ on GaN, the insulator's conduction edge over the channel's valence edge is 0.13 eV above the median of 3 series of measurements (whose values span 0.8 eV), and the barrier for holes is within 0.1 eV of the median of 2 series of measurements (whose values span 0.8 eV). In the check's Al₀.₆₄Ti₀.₃₆O₁.₆₈ on GaN, the insulator's conduction edge over the channel's valence edge is 1.55 eV above one group's measured value, and the barrier for holes is 0.66 eV above one group's measured value. Nitrogen moves the valence edge, and this design may miss by another amount.", "quench_ps": 13.8, "partly_crystallised": false, "strongest_bragg_peak_of_the_cations": 0.224, "barriers_ev": {"electrons": 2.075, "holes": -0.332}, "r2scan_gap_at_one_k_point_ev": 0.599, "largest_force_left_ev_angstrom": 0.077, "structure_from_learned_potential": {"lattice_angstrom": [[9.567, 5.524, 0.0], [-9.567, 5.524, 0.0], [0.0, 0.0, 47.683]], "sites_fractional": [["Ga", 0.0051, 0.4989, 0.5909], ["Ga", 0.1655, 0.8286, 0.5882], ["Ga", 0.0042, 0.9999, 0.5863], ["Ga", 0.172, 0.338, 0.5892], ["Ga", 0.3413, 0.6686, 0.5873], ["Ga", 0.336, 0.1677, 0.5877], ["Ga", 0.5028, 0.4949, 0.59], ["Ga", 0.6746, 0.8276, 0.5874], ["Ga", 0.5028, 0.9977, 0.5811], ["Ga", 0.6752, 0.3287, 0.5917], ["Ga", 0.8353, 0.6656, 0.5848], ["Ga", 0.8375, 0.1599, 0.5891], ["N", 0.171, 0.6659, 0.5754], ["N", 0.3337, 0.9964, 0.5754], ["N", 0.17, 0.1706, 0.5747], ["N", 0.3396, 0.5011, 0.5748], ["N", 0.5065, 0.8332, 0.5741], ["N", 0.5082, 0.3284, 0.5763], ["N", 0.6652, 0.6583, 0.5733], ["N", 0.838, 0.9981, 0.5736], ["N", 0.6715, 0.1638, 0.5754], ["N", 0.8369, 0.4941, 0.5756], ["N", 0.0056, 0.8346, 0.5734], ["N", 0.0009, 0.3312, 0.5763], ["Ga", 0.1664, 0.6659, 0.5342], ["Ga", 0.3314, 0.9995, 0.5332], ["Ga", 0.1667, 0.1679, 0.5338], ["Ga", 0.3345, 0.4995, 0.5341], ["Ga", 0.5007, 0.8315, 0.5327], ["Ga", 0.5022, 0.3337, 0.5348], ["Ga", 0.6656, 0.6649, 0.5333], ["Ga", 0.8338, 0.9999, 0.5334], ["Ga", 0.6695, 0.169, 0.5335], ["Ga", 0.8338, 0.4981, 0.5345], ["Ga", 0.0006, 0.8338, 0.533], ["Ga", 0.0005, 0.3336, 0.5347], ["N", 0.0, 0.5, 0.5205], ["N", 0.1667, 0.8333, 0.5205], ["N", 0.0, 0.0, 0.5205], ["N", 0.1667, 0.3333, 0.5205], ["N", 0.3333, 0.6667, 0.5205], ["N", 0.3333, 0.1667, 0.5205], ["N", 0.5, 0.5, 0.5205], ["N", 0.6667, 0.8333, 0.5205], ["N", 0.5, 0.0, 0.5205], ["N", 0.6667, 0.3333, 0.5205], ["N", 0.8333, 0.6667, 0.5205], ["N", 0.8333, 0.1667, 0.5205], ["Ga", 0.0, 0.5, 0.4795], ["Ga", 0.1667, 0.8333, 0.4795], ["Ga", 0.0, 0.0, 0.4795], ["Ga", 0.1667, 0.3333, 0.4795], ["Ga", 0.3333, 0.6667, 0.4795], ["Ga", 0.3333, 0.1667, 0.4795], ["Ga", 0.5, 0.5, 0.4795], ["Ga", 0.6667, 0.8333, 0.4795], ["Ga", 0.5, 0.0, 0.4795], ["Ga", 0.6667, 0.3333, 0.4795], ["Ga", 0.8333, 0.6667, 0.4795], ["Ga", 0.8333, 0.1667, 0.4795], ["N", 0.1667, 0.6667, 0.4661], ["N", 0.3333, 1.0, 0.4661], ["N", 0.1667, 0.1667, 0.4661], ["N", 0.3333, 0.5, 0.4661], ["N", 0.5, 0.8333, 0.4661], ["N", 0.5, 0.3333, 0.4661], ["N", 0.6667, 0.6667, 0.4661], ["N", 0.8333, 1.0, 0.4661], ["N", 0.6667, 0.1667, 0.4661], ["N", 0.8333, 0.5, 0.4661], ["N", 0.0, 0.8333, 0.4661], ["N", 1.0, 0.3333, 0.4661], ["Ga", 0.1667, 0.6667, 0.425], ["Ga", 0.3333, 1.0, 0.425], ["Ga", 0.1667, 0.1667, 0.425], ["Ga", 0.3333, 0.5, 0.425], ["Ga", 0.5, 0.8333, 0.425], ["Ga", 0.5, 0.3333, 0.425], ["Ga", 0.6667, 0.6667, 0.425], ["Ga", 0.8333, 1.0, 0.425], ["Ga", 0.6667, 0.1667, 0.425], ["Ga", 0.8333, 0.5, 0.425], ["Ga", 0.0, 0.8333, 0.425], ["Ga", 1.0, 0.3333, 0.425], ["N", 0.0, 0.5, 0.4116], ["N", 0.1667, 0.8333, 0.4116], ["N", 0.0, 0.0, 0.4116], ["N", 0.1667, 0.3333, 0.4116], ["N", 0.3333, 0.6667, 0.4116], ["N", 0.3333, 0.1667, 0.4116], ["N", 0.5, 0.5, 0.4116], ["N", 0.6667, 0.8333, 0.4116], ["N", 0.5, 0.0, 0.4116], ["N", 0.6667, 0.3333, 0.4116], ["N", 0.8333, 0.6667, 0.4116], ["N", 0.8333, 0.1667, 0.4116], ["Ga", 0.0, 0.5, 0.3705], ["Ga", 0.1667, 0.8333, 0.3705], ["Ga", 0.0, 0.0, 0.3705], ["Ga", 0.1667, 0.3333, 0.3705], ["Ga", 0.3333, 0.6667, 0.3705], ["Ga", 0.3333, 0.1667, 0.3705], ["Ga", 0.5, 0.5, 0.3705], ["Ga", 0.6667, 0.8333, 0.3705], ["Ga", 0.5, 0.0, 0.3705], ["Ga", 0.6667, 0.3333, 0.3705], ["Ga", 0.8333, 0.6667, 0.3705], ["Ga", 0.8333, 0.1667, 0.3705], ["N", 0.1667, 0.6667, 0.3571], ["N", 0.3333, 1.0, 0.3571], ["N", 0.1667, 0.1667, 0.3571], ["N", 0.3333, 0.5, 0.3571], ["N", 0.5, 0.8333, 0.3571], ["N", 0.5, 0.3333, 0.3571], ["N", 0.6667, 0.6667, 0.3571], ["N", 0.8333, 1.0, 0.3571], ["N", 0.6667, 0.1667, 0.3571], ["N", 0.8333, 0.5, 0.3571], ["N", 0.0, 0.8333, 0.3571], ["N", 1.0, 0.3333, 0.3571], ["H", 0.3333, 1.0, 0.3357], ["H", 0.1667, 0.1667, 0.3357], ["H", 0.3333, 0.5, 0.3357], ["H", 0.5, 0.8333, 0.3357], ["H", 0.6667, 0.6667, 0.3357], ["H", 0.6667, 0.1667, 0.3357], ["H", 0.8333, 0.5, 0.3357], ["H", 0.0, 0.8333, 0.3357], ["H", 1.0, 0.3333, 0.3357], ["Ga", 0.0036, 0.504, 0.0027], ["Ga", 0.1654, 0.8327, 0.9947], ["Ga", 0.9976, 0.9996, 0.0072], ["Ga", 0.1664, 0.3382, 0.9999], ["Ga", 0.3372, 0.6726, 0.0029], ["Ga", 0.3306, 0.1664, 0.998], ["Ga", 0.4886, 0.4924, 0.0018], ["Ga", 0.6624, 0.8298, 0.0019], ["Ga", 0.5009, 0.0038, 0.9952], ["Ga", 0.6633, 0.3317, 0.999], ["Ga", 0.8245, 0.6613, 0.9999], ["Ga", 0.8338, 0.1731, 0.0006], ["N", 0.1675, 0.6741, 0.0137], ["N", 0.3293, 0.9988, 0.0106], ["N", 0.1654, 0.169, 0.0125], ["N", 0.3286, 0.5006, 0.0153], ["N", 0.5022, 0.8413, 0.0139], ["N", 0.4966, 0.3289, 0.0134], ["N", 0.6598, 0.661, 0.0141], ["N", 0.8314, 0.0018, 0.0136], ["N", 0.6639, 0.1666, 0.0131], ["N", 0.8315, 0.4987, 0.013], ["N", 0.9974, 0.8305, 0.0116], ["N", 0.0012, 0.3347, 0.0144], ["Ga", 0.1671, 0.6686, 0.0545], ["Ga", 0.3332, 0.9992, 0.0526], ["Ga", 0.1693, 0.1693, 0.0549], ["Ga", 0.3329, 0.5003, 0.0554], ["Ga", 0.5002, 0.8356, 0.0545], ["Ga", 0.5001, 0.3323, 0.0543], ["Ga", 0.6657, 0.6656, 0.0548], ["Ga", 0.8315, 0.0006, 0.0554], ["Ga", 0.665, 0.166, 0.0538], ["Ga", 0.8322, 0.4988, 0.0544], ["Ga", 0.0008, 0.8307, 0.0544], ["Ga", 0.0004, 0.3333, 0.055], ["N", 0.0, 0.5, 0.0679], ["N", 0.1667, 0.8333, 0.0679], ["N", 0.0, 0.0, 0.0679], ["N", 0.1667, 0.3333, 0.0679], ["N", 0.3333, 0.6667, 0.0679], ["N", 0.3333, 0.1667, 0.0679], ["N", 0.5, 0.5, 0.0679], ["N", 0.6667, 0.8333, 0.0679], ["N", 0.5, 0.0, 0.0679], ["N", 0.6667, 0.3333, 0.0679], ["N", 0.8333, 0.6667, 0.0679], ["N", 0.8333, 0.1667, 0.0679], ["Ga", 0.0, 0.5, 0.1089], ["Ga", 0.1667, 0.8333, 0.1089], ["Ga", 0.0, 0.0, 0.1089], ["Ga", 0.1667, 0.3333, 0.1089], ["Ga", 0.3333, 0.6667, 0.1089], ["Ga", 0.3333, 0.1667, 0.1089], ["Ga", 0.5, 0.5, 0.1089], ["Ga", 0.6667, 0.8333, 0.1089], ["Ga", 0.5, 0.0, 0.1089], ["Ga", 0.6667, 0.3333, 0.1089], ["Ga", 0.8333, 0.6667, 0.1089], ["Ga", 0.8333, 0.1667, 0.1089], ["N", 0.1667, 0.6667, 0.1224], ["N", 0.3333, 1.0, 0.1224], ["N", 0.1667, 0.1667, 0.1224], ["N", 0.3333, 0.5, 0.1224], ["N", 0.5, 0.8333, 0.1224], ["N", 0.5, 0.3333, 0.1224], ["N", 0.6667, 0.6667, 0.1224], ["N", 0.8333, 1.0, 0.1224], ["N", 0.6667, 0.1667, 0.1224], ["N", 0.8333, 0.5, 0.1224], ["N", 0.0, 0.8333, 0.1224], ["N", 1.0, 0.3333, 0.1224], ["Ga", 0.1667, 0.6667, 0.1634], ["Ga", 0.3333, 1.0, 0.1634], ["Ga", 0.1667, 0.1667, 0.1634], ["Ga", 0.3333, 0.5, 0.1634], ["Ga", 0.5, 0.8333, 0.1634], ["Ga", 0.5, 0.3333, 0.1634], ["Ga", 0.6667, 0.6667, 0.1634], ["Ga", 0.8333, 1.0, 0.1634], ["Ga", 0.6667, 0.1667, 0.1634], ["Ga", 0.8333, 0.5, 0.1634], ["Ga", 0.0, 0.8333, 0.1634], ["Ga", 1.0, 0.3333, 0.1634], ["N", 0.0, 0.5, 0.1768], ["N", 0.1667, 0.8333, 0.1768], ["N", 0.0, 0.0, 0.1768], ["N", 0.1667, 0.3333, 0.1768], ["N", 0.3333, 0.6667, 0.1768], ["N", 0.3333, 0.1667, 0.1768], ["N", 0.5, 0.5, 0.1768], ["N", 0.6667, 0.8333, 0.1768], ["N", 0.5, 0.0, 0.1768], ["N", 0.6667, 0.3333, 0.1768], ["N", 0.8333, 0.6667, 0.1768], ["N", 0.8333, 0.1667, 0.1768], ["Ga", 0.0, 0.5, 0.2179], ["Ga", 0.1667, 0.8333, 0.2179], ["Ga", 0.0, 0.0, 0.2179], ["Ga", 0.1667, 0.3333, 0.2179], ["Ga", 0.3333, 0.6667, 0.2179], ["Ga", 0.3333, 0.1667, 0.2179], ["Ga", 0.5, 0.5, 0.2179], ["Ga", 0.6667, 0.8333, 0.2179], ["Ga", 0.5, 0.0, 0.2179], ["Ga", 0.6667, 0.3333, 0.2179], ["Ga", 0.8333, 0.6667, 0.2179], ["Ga", 0.8333, 0.1667, 0.2179], ["N", 0.1667, 0.6667, 0.2313], ["N", 0.3333, 1.0, 0.2313], ["N", 0.1667, 0.1667, 0.2313], ["N", 0.3333, 0.5, 0.2313], ["N", 0.5, 0.8333, 0.2313], ["N", 0.5, 0.3333, 0.2313], ["N", 0.6667, 0.6667, 0.2313], ["N", 0.8333, 1.0, 0.2313], ["N", 0.6667, 0.1667, 0.2313], ["N", 0.8333, 0.5, 0.2313], ["N", 0.0, 0.8333, 0.2313], ["N", 1.0, 0.3333, 0.2313], ["H", 0.3333, 1.0, 0.2527], ["H", 0.1667, 0.1667, 0.2527], ["H", 0.3333, 0.5, 0.2527], ["H", 0.5, 0.8333, 0.2527], ["H", 0.6667, 0.6667, 0.2527], ["H", 0.6667, 0.1667, 0.2527], ["H", 0.8333, 0.5, 0.2527], ["H", 0.0, 0.8333, 0.2527], ["H", 1.0, 0.3333, 0.2527], ["Y", 0.4274, 0.973, 0.7122], ["N", 0.1432, 0.0701, 0.7465], ["O", 0.8904, 0.5319, 0.9064], ["O", 0.1941, 0.3805, 0.6273], ["Y", 0.6744, 0.6154, 0.6526], ["O", 0.1078, 0.2416, 0.684], ["O", 0.0564, 0.4447, 0.7137], ["O", 0.0305, 0.5059, 0.964], ["O", 0.1233, 0.2135, 0.8142], ["O", 0.5469, 0.834, 0.8554], ["Y", 0.9431, 0.7263, 0.9288], ["Al", 0.7152, 0.1477, 0.6521], ["N", 0.4063, 0.2821, 0.777], ["N", 0.653, 0.1348, 0.8728], ["Al", 0.5238, 0.9457, 0.8794], ["O", 0.9341, 0.2959, 0.9036], ["Al", 0.654, 0.8977, 0.6893], ["O", 0.0017, 0.9949, 0.6264], ["Al", 0.5247, 0.7991, 0.6446], ["O", 0.1952, 0.0863, 0.8587], ["O", 0.4601, 0.4303, 0.6865], ["O", 0.7198, 0.4688, 0.7386], ["O", 0.6629, 0.3289, 0.9595], ["Al", 0.1117, 0.4666, 0.7711], ["O", 0.1719, 0.3481, 0.7658], ["Al", 0.1882, 0.5207, 0.9508], ["N", 0.0299, 0.5266, 0.6311], ["O", 0.4599, 0.1832, 0.7274], ["O", 0.917, 0.9107, 0.837], ["O", 0.8002, 0.6461, 0.9615], ["Al", 0.3257, 0.8709, 0.7932], ["O", 0.7734, 0.1233, 0.7714], ["Al", 0.0506, 0.0814, 0.8426], ["O", 0.189, 0.0458, 0.674], ["Y", 0.9532, 0.5369, 0.8117], ["Al", 0.7567, 0.0201, 0.7426], ["O", 0.2246, 0.6992, 0.8546], ["O", 0.3553, 0.6869, 0.6267], ["N", 0.7579, 0.7036, 0.9044], ["Al", 0.3221, 0.1092, 0.7556], ["O", 0.4998, 0.4683, 0.6278], ["N", 0.8676, 0.5725, 0.6704], ["O", 0.9414, 0.4431, 0.7673], ["Al", 0.0078, 0.1799, 0.9009], ["O", 0.9371, 0.3809, 0.8485], ["O", 0.9176, 0.143, 0.7248], ["Y", 0.0784, 0.5363, 0.8809], ["O", 0.3763, 0.5658, 0.724], ["O", 0.22, 0.4405, 0.8603], ["N", 0.5743, 0.9727, 0.6627], ["Al", 0.284, 0.334, 0.7915], ["O", 0.3193, 0.1827, 0.9588], ["Al", 0.2, 0.5335, 0.6417], ["O", 0.1809, 0.2477, 0.9123], ["O", 0.2213, 0.6246, 0.753], ["Y", 0.5548, 0.1885, 0.8356], ["O", 0.7156, 0.2977, 0.6296], ["Y", 0.0415, 0.0399, 0.7049], ["Y", 0.4817, 0.723, 0.7572], ["Al", 0.8419, 0.2258, 0.8698], ["O", 0.9777, 0.6922, 0.8497], ["O", 0.6898, 0.6444, 0.8468], ["Y", 0.3696, 0.6511, 0.8339], ["O", 0.1368, 0.8313, 0.6285], ["Y", 0.3423, 0.8217, 0.9325], ["Y", 0.2097, 0.8864, 0.8538], ["Al", 0.1712, 0.7647, 0.7507], ["O", 0.8322, 0.6581, 0.8], ["O", 0.2039, 0.5905, 0.9176], ["N", 0.3323, 0.9416, 0.7575], ["O", 0.185, 0.3642, 0.9604], ["Al", 0.9783, 0.2761, 0.6979], ["O", 0.8241, 0.9085, 0.7534], ["Al", 0.2272, 0.5887, 0.7142], ["Y", 0.5898, 0.4811, 0.8075], ["Y", 0.8559, 0.3679, 0.9394], ["O", 0.2487, 0.7593, 0.7102], ["O", 0.3701, 0.9857, 0.8223], ["O", 0.2977, 0.1411, 0.6251], ["Y", 0.6087, 0.6318, 0.9399], ["O", 0.8507, 0.6739, 0.6225], ["Y", 0.683, 0.5025, 0.8825], ["Al", 0.8616, 0.7348, 0.8333], ["O", 0.8703, 0.0134, 0.91], ["Al", 0.3146, 0.3273, 0.941], ["O", 0.4516, 0.4646, 0.964], ["O", 0.8337, 0.9563, 0.6774], ["Al", 0.8377, 0.9702, 0.6401], ["N", 0.6809, 0.8165, 0.6257], ["O", 0.151, 0.821, 0.9551], ["O", 0.2629, 0.5463, 0.6761], ["Al", 0.9873, 0.6699, 0.6411], ["O", 0.5528, 0.8608, 0.909], ["N", 0.4758, 0.384, 0.9112], ["Y", 0.4969, 0.4008, 0.7346], ["O", 0.6722, 0.823, 0.9638], ["O", 0.4201, 0.7799, 0.7958], ["Al", 0.1548, 0.9923, 0.6399], ["Al", 0.0787, 0.3401, 0.8365], ["O", 0.3359, 0.6676, 0.9645], ["O", 0.826, 0.1191, 0.6274], ["Al", 0.8607, 0.4151, 0.6533], ["Y", 0.719, 0.2866, 0.7666], ["O", 0.5117, 0.3491, 0.8501], ["Y", 0.8216, 0.7115, 0.7576], ["N", 0.7079, 0.3553, 0.8079], ["N", 0.8352, 0.2779, 0.678], ["N", 0.5653, 0.7191, 0.6753], ["Y", 0.2911, 0.2907, 0.6572], ["O", 0.845, 0.1896, 0.9622], ["O", 0.5908, 0.6026, 0.7635], ["N", 0.9734, 0.17, 0.8609], ["O", 0.0032, 0.7178, 0.7365], ["N", 0.5941, 0.9149, 0.7245], ["Y", 0.7057, 0.9975, 0.9399], ["Y", 0.9052, 0.5203, 0.7138], ["Y", 0.0086, 0.1217, 0.7693], ["Y", 0.3215, 0.3127, 0.8742], ["O", 0.3623, 0.9405, 0.8907], ["O", 0.1188, 0.4685, 0.8087], ["N", 0.5055, 0.0123, 0.9553], ["Y", 0.7405, 0.8536, 0.8758], ["Al", 0.4245, 0.5686, 0.6894], ["O", 0.3897, 0.484, 0.8116], ["Y", 0.4859, 0.1882, 0.9343], ["O", 0.1397, 0.7453, 0.7911]]}, "structure_after_r2scan": {"lattice_angstrom": [[9.567, 5.524, 0.0], [-9.567, 5.524, 0.0], [0.0, 0.0, 47.683]], "sites_fractional": [["Ga", 0.0022, 0.5001, 0.5914], ["Ga", 0.164, 0.8295, 0.5889], ["Ga", 0.0022, 0.0006, 0.587], ["Ga", 0.1704, 0.3396, 0.5899], ["Ga", 0.3392, 0.6688, 0.5875], ["Ga", 0.3345, 0.1687, 0.5885], ["Ga", 0.5014, 0.4958, 0.5903], ["Ga", 0.6727, 0.8281, 0.5879], ["Ga", 0.5019, 0.9985, 0.5822], ["Ga", 0.6742, 0.3303, 0.5919], ["Ga", 0.8333, 0.6666, 0.5853], ["Ga", 0.8361, 0.1608, 0.5891], ["N", 0.1693, 0.6671, 0.5755], ["N", 0.3326, 0.9973, 0.5758], ["N", 0.1684, 0.1716, 0.5751], ["N", 0.338, 0.5017, 0.5749], ["N", 0.5047, 0.8337, 0.5742], ["N", 0.5064, 0.3289, 0.5764], ["N", 0.6638, 0.6592, 0.5735], ["N", 0.8368, 0.9986, 0.5738], ["N", 0.6703, 0.1648, 0.5754], ["N", 0.8355, 0.4959, 0.5756], ["N", 0.0045, 0.8357, 0.5737], ["N", 0.9997, 0.3326, 0.5764], ["Ga", 0.1662, 0.6662, 0.5345], ["Ga", 0.3314, 0.9995, 0.5337], ["Ga", 0.1665, 0.1682, 0.5342], ["Ga", 0.3343, 0.4996, 0.5343], ["Ga", 0.5006, 0.8318, 0.5331], ["Ga", 0.502, 0.3337, 0.5351], ["Ga", 0.6654, 0.6649, 0.5336], ["Ga", 0.8339, 0.0, 0.5336], ["Ga", 0.6691, 0.1689, 0.5338], ["Ga", 0.8337, 0.4985, 0.5347], ["Ga", 0.0005, 0.834, 0.5334], ["Ga", 0.0005, 0.3339, 0.535], ["N", 0.0, 0.5, 0.5205], ["N", 0.1667, 0.8333, 0.5205], ["N", 0.0, 0.0, 0.5205], ["N", 0.1667, 0.3333, 0.5205], ["N", 0.3333, 0.6667, 0.5205], ["N", 0.3333, 0.1667, 0.5205], ["N", 0.5, 0.5, 0.5205], ["N", 0.6667, 0.8333, 0.5205], ["N", 0.5, 0.0, 0.5205], ["N", 0.6667, 0.3333, 0.5205], ["N", 0.8333, 0.6667, 0.5205], ["N", 0.8333, 0.1667, 0.5205], ["Ga", 0.0, 0.5, 0.4795], ["Ga", 0.1667, 0.8333, 0.4795], ["Ga", 0.0, 0.0, 0.4795], ["Ga", 0.1667, 0.3333, 0.4795], ["Ga", 0.3333, 0.6667, 0.4795], ["Ga", 0.3333, 0.1667, 0.4795], ["Ga", 0.5, 0.5, 0.4795], ["Ga", 0.6667, 0.8333, 0.4795], ["Ga", 0.5, 0.0, 0.4795], ["Ga", 0.6667, 0.3333, 0.4795], ["Ga", 0.8333, 0.6667, 0.4795], ["Ga", 0.8333, 0.1667, 0.4795], ["N", 0.1667, 0.6667, 0.4661], ["N", 0.3333, 1.0, 0.4661], ["N", 0.1667, 0.1667, 0.4661], ["N", 0.3333, 0.5, 0.4661], ["N", 0.5, 0.8333, 0.4661], ["N", 0.5, 0.3333, 0.4661], ["N", 0.6667, 0.6667, 0.4661], ["N", 0.8333, 1.0, 0.4661], ["N", 0.6667, 0.1667, 0.4661], ["N", 0.8333, 0.5, 0.4661], ["N", 0.0, 0.8333, 0.4661], ["N", 1.0, 0.3333, 0.4661], ["Ga", 0.1667, 0.6667, 0.425], ["Ga", 0.3333, 1.0, 0.425], ["Ga", 0.1667, 0.1667, 0.425], ["Ga", 0.3333, 0.5, 0.425], ["Ga", 0.5, 0.8333, 0.425], ["Ga", 0.5, 0.3333, 0.425], ["Ga", 0.6667, 0.6667, 0.425], ["Ga", 0.8333, 1.0, 0.425], ["Ga", 0.6667, 0.1667, 0.425], ["Ga", 0.8333, 0.5, 0.425], ["Ga", 0.0, 0.8333, 0.425], ["Ga", 1.0, 0.3333, 0.425], ["N", 0.0, 0.5, 0.4116], ["N", 0.1667, 0.8333, 0.4116], ["N", 0.0, 0.0, 0.4116], ["N", 0.1667, 0.3333, 0.4116], ["N", 0.3333, 0.6667, 0.4116], ["N", 0.3333, 0.1667, 0.4116], ["N", 0.5, 0.5, 0.4116], ["N", 0.6667, 0.8333, 0.4116], ["N", 0.5, 0.0, 0.4116], ["N", 0.6667, 0.3333, 0.4116], ["N", 0.8333, 0.6667, 0.4116], ["N", 0.8333, 0.1667, 0.4116], ["Ga", 0.0, 0.5, 0.3705], ["Ga", 0.1667, 0.8333, 0.3705], ["Ga", 0.0, 0.0, 0.3705], ["Ga", 0.1667, 0.3333, 0.3705], ["Ga", 0.3333, 0.6667, 0.3705], ["Ga", 0.3333, 0.1667, 0.3705], ["Ga", 0.5, 0.5, 0.3705], ["Ga", 0.6667, 0.8333, 0.3705], ["Ga", 0.5, 0.0, 0.3705], ["Ga", 0.6667, 0.3333, 0.3705], ["Ga", 0.8333, 0.6667, 0.3705], ["Ga", 0.8333, 0.1667, 0.3705], ["N", 0.1667, 0.6667, 0.3571], ["N", 0.3333, 1.0, 0.3571], ["N", 0.1667, 0.1667, 0.3571], ["N", 0.3333, 0.5, 0.3571], ["N", 0.5, 0.8333, 0.3571], ["N", 0.5, 0.3333, 0.3571], ["N", 0.6667, 0.6667, 0.3571], ["N", 0.8333, 1.0, 0.3571], ["N", 0.6667, 0.1667, 0.3571], ["N", 0.8333, 0.5, 0.3571], ["N", 0.0, 0.8333, 0.3571], ["N", 1.0, 0.3333, 0.3571], ["H", 0.3333, 1.0, 0.3357], ["H", 0.1667, 0.1667, 0.3357], ["H", 0.3333, 0.5, 0.3357], ["H", 0.5, 0.8333, 0.3357], ["H", 0.6667, 0.6667, 0.3357], ["H", 0.6667, 0.1667, 0.3357], ["H", 0.8333, 0.5, 0.3357], ["H", 0.0, 0.8333, 0.3357], ["H", 1.0, 0.3333, 0.3357], ["Ga", 0.0031, 0.5047, 0.0029], ["Ga", 0.1641, 0.8337, 0.995], ["Ga", 0.9973, 0.0009, 0.0066], ["Ga", 0.1664, 0.3396, 0.9996], ["Ga", 0.3369, 0.6733, 0.0027], ["Ga", 0.3306, 0.1676, 0.9974], ["Ga", 0.4889, 0.4938, 0.0017], ["Ga", 0.6625, 0.832, 0.0018], ["Ga", 0.4993, 0.0053, 0.9952], ["Ga", 0.6613, 0.3313, 0.9984], ["Ga", 0.8235, 0.6622, 0.9995], ["Ga", 0.833, 0.1742, 0.0005], ["N", 0.1675, 0.6749, 0.0139], ["N", 0.3279, 0.0001, 0.011], ["N", 0.1656, 0.1703, 0.0124], ["N", 0.3283, 0.5017, 0.0154], ["N", 0.5015, 0.8418, 0.0139], ["N", 0.4961, 0.3296, 0.0134], ["N", 0.6597, 0.6628, 0.0141], ["N", 0.8317, 0.0034, 0.0138], ["N", 0.6635, 0.168, 0.0132], ["N", 0.8303, 0.499, 0.0128], ["N", 0.9961, 0.8314, 0.0119], ["N", 0.0012, 0.3354, 0.0145], ["Ga", 0.1673, 0.6688, 0.0544], ["Ga", 0.333, 0.9996, 0.0525], ["Ga", 0.1693, 0.1695, 0.0546], ["Ga", 0.3328, 0.5004, 0.0552], ["Ga", 0.5, 0.8358, 0.0543], ["Ga", 0.5, 0.3322, 0.0541], ["Ga", 0.6655, 0.6657, 0.0546], ["Ga", 0.8315, 0.0008, 0.0552], ["Ga", 0.6647, 0.1662, 0.0537], ["Ga", 0.8317, 0.4987, 0.054], ["Ga", 0.0005, 0.8309, 0.0542], ["Ga", 0.0005, 0.3333, 0.0548], ["N", 0.0, 0.5, 0.0679], ["N", 0.1667, 0.8333, 0.0679], ["N", 0.0, 0.0, 0.0679], ["N", 0.1667, 0.3333, 0.0679], ["N", 0.3333, 0.6667, 0.0679], ["N", 0.3333, 0.1667, 0.0679], ["N", 0.5, 0.5, 0.0679], ["N", 0.6667, 0.8333, 0.0679], ["N", 0.5, 0.0, 0.0679], ["N", 0.6667, 0.3333, 0.0679], ["N", 0.8333, 0.6667, 0.0679], ["N", 0.8333, 0.1667, 0.0679], ["Ga", 0.0, 0.5, 0.1089], ["Ga", 0.1667, 0.8333, 0.1089], ["Ga", 0.0, 0.0, 0.1089], ["Ga", 0.1667, 0.3333, 0.1089], ["Ga", 0.3333, 0.6667, 0.1089], ["Ga", 0.3333, 0.1667, 0.1089], ["Ga", 0.5, 0.5, 0.1089], ["Ga", 0.6667, 0.8333, 0.1089], ["Ga", 0.5, 0.0, 0.1089], ["Ga", 0.6667, 0.3333, 0.1089], ["Ga", 0.8333, 0.6667, 0.1089], ["Ga", 0.8333, 0.1667, 0.1089], ["N", 0.1667, 0.6667, 0.1224], ["N", 0.3333, 1.0, 0.1224], ["N", 0.1667, 0.1667, 0.1224], ["N", 0.3333, 0.5, 0.1224], ["N", 0.5, 0.8333, 0.1224], ["N", 0.5, 0.3333, 0.1224], ["N", 0.6667, 0.6667, 0.1224], ["N", 0.8333, 1.0, 0.1224], ["N", 0.6667, 0.1667, 0.1224], ["N", 0.8333, 0.5, 0.1224], ["N", 0.0, 0.8333, 0.1224], ["N", 1.0, 0.3333, 0.1224], ["Ga", 0.1667, 0.6667, 0.1634], ["Ga", 0.3333, 1.0, 0.1634], ["Ga", 0.1667, 0.1667, 0.1634], ["Ga", 0.3333, 0.5, 0.1634], ["Ga", 0.5, 0.8333, 0.1634], ["Ga", 0.5, 0.3333, 0.1634], ["Ga", 0.6667, 0.6667, 0.1634], ["Ga", 0.8333, 1.0, 0.1634], ["Ga", 0.6667, 0.1667, 0.1634], ["Ga", 0.8333, 0.5, 0.1634], ["Ga", 0.0, 0.8333, 0.1634], ["Ga", 1.0, 0.3333, 0.1634], ["N", 0.0, 0.5, 0.1768], ["N", 0.1667, 0.8333, 0.1768], ["N", 0.0, 0.0, 0.1768], ["N", 0.1667, 0.3333, 0.1768], ["N", 0.3333, 0.6667, 0.1768], ["N", 0.3333, 0.1667, 0.1768], ["N", 0.5, 0.5, 0.1768], ["N", 0.6667, 0.8333, 0.1768], ["N", 0.5, 0.0, 0.1768], ["N", 0.6667, 0.3333, 0.1768], ["N", 0.8333, 0.6667, 0.1768], ["N", 0.8333, 0.1667, 0.1768], ["Ga", 0.0, 0.5, 0.2179], ["Ga", 0.1667, 0.8333, 0.2179], ["Ga", 0.0, 0.0, 0.2179], ["Ga", 0.1667, 0.3333, 0.2179], ["Ga", 0.3333, 0.6667, 0.2179], ["Ga", 0.3333, 0.1667, 0.2179], ["Ga", 0.5, 0.5, 0.2179], ["Ga", 0.6667, 0.8333, 0.2179], ["Ga", 0.5, 0.0, 0.2179], ["Ga", 0.6667, 0.3333, 0.2179], ["Ga", 0.8333, 0.6667, 0.2179], ["Ga", 0.8333, 0.1667, 0.2179], ["N", 0.1667, 0.6667, 0.2313], ["N", 0.3333, 1.0, 0.2313], ["N", 0.1667, 0.1667, 0.2313], ["N", 0.3333, 0.5, 0.2313], ["N", 0.5, 0.8333, 0.2313], ["N", 0.5, 0.3333, 0.2313], ["N", 0.6667, 0.6667, 0.2313], ["N", 0.8333, 1.0, 0.2313], ["N", 0.6667, 0.1667, 0.2313], ["N", 0.8333, 0.5, 0.2313], ["N", 0.0, 0.8333, 0.2313], ["N", 1.0, 0.3333, 0.2313], ["H", 0.3333, 1.0, 0.2527], ["H", 0.1667, 0.1667, 0.2527], ["H", 0.3333, 0.5, 0.2527], ["H", 0.5, 0.8333, 0.2527], ["H", 0.6667, 0.6667, 0.2527], ["H", 0.6667, 0.1667, 0.2527], ["H", 0.8333, 0.5, 0.2527], ["H", 0.0, 0.8333, 0.2527], ["H", 1.0, 0.3333, 0.2527], ["Y", 0.4121, 0.9807, 0.7126], ["N", 0.1273, 0.0697, 0.7477], ["O", 0.8841, 0.5362, 0.9072], ["O", 0.191, 0.3848, 0.6278], ["Y", 0.6673, 0.6187, 0.6534], ["O", 0.105, 0.2484, 0.6848], ["O", 0.049, 0.4497, 0.7145], ["O", 0.0287, 0.5047, 0.9646], ["O", 0.1139, 0.2169, 0.8147], ["O", 0.5409, 0.8387, 0.8561], ["Y", 0.9382, 0.733, 0.9284], ["Al", 0.712, 0.1524, 0.6514], ["N", 0.398, 0.286, 0.7776], ["N", 0.65, 0.1383, 0.8754], ["Al", 0.5168, 0.9483, 0.8803], ["O", 0.9324, 0.3001, 0.9044], ["Al", 0.6451, 0.9066, 0.689], ["O", 0.998, 0.9967, 0.627], ["Al", 0.5205, 0.8034, 0.6443], ["O", 0.1899, 0.0922, 0.8592], ["O", 0.4515, 0.438, 0.6871], ["O", 0.7102, 0.4728, 0.7397], ["O", 0.6575, 0.3259, 0.9592], ["Al", 0.1075, 0.4742, 0.7725], ["O", 0.1669, 0.3555, 0.7672], ["Al", 0.1858, 0.5218, 0.9506], ["N", 0.0251, 0.5303, 0.6314], ["O", 0.4389, 0.1869, 0.7267], ["O", 0.9107, 0.9145, 0.8382], ["O", 0.7969, 0.6495, 0.9615], ["Al", 0.3217, 0.8788, 0.794], ["O", 0.7659, 0.1314, 0.7713], ["Al", 0.0447, 0.0862, 0.843], ["O", 0.1827, 0.0473, 0.6749], ["Y", 0.9448, 0.5411, 0.8123], ["Al", 0.748, 0.029, 0.7423], ["O", 0.2269, 0.712, 0.8572], ["O", 0.3506, 0.6888, 0.6267], ["N", 0.7529, 0.7092, 0.905], ["Al", 0.3089, 0.1142, 0.7561], ["O", 0.4962, 0.4707, 0.6281], ["N", 0.8652, 0.5775, 0.6713], ["O", 0.9354, 0.447, 0.7685], ["Al", 0.0058, 0.1835, 0.901], ["O", 0.9291, 0.3845, 0.8493], ["O", 0.9115, 0.148, 0.725], ["Y", 0.073, 0.5428, 0.881], ["O", 0.3708, 0.5778, 0.7245], ["O", 0.2109, 0.4482, 0.8616], ["N", 0.5691, 0.9777, 0.6609], ["Al", 0.2767, 0.3368, 0.7928], ["O", 0.3195, 0.1844, 0.9585], ["Al", 0.1947, 0.5372, 0.6422], ["O", 0.1788, 0.25, 0.9124], ["O", 0.2134, 0.6314, 0.7542], ["Y", 0.5534, 0.1937, 0.8371], ["O", 0.713, 0.3023, 0.6296], ["Y", 0.0344, 0.0442, 0.7056], ["Y", 0.4809, 0.737, 0.7572], ["Al", 0.8386, 0.2304, 0.8708], ["O", 0.972, 0.6957, 0.8508], ["O", 0.6849, 0.65, 0.8479], ["Y", 0.3614, 0.6555, 0.8344], ["O", 0.1327, 0.834, 0.6289], ["Y", 0.3368, 0.8234, 0.9325], ["Y", 0.204, 0.893, 0.8541], ["Al", 0.1636, 0.7718, 0.7522], ["O", 0.8244, 0.6626, 0.8009], ["O", 0.1952, 0.5938, 0.9181], ["N", 0.3254, 0.9496, 0.7586], ["O", 0.1858, 0.367, 0.9604], ["Al", 0.974, 0.2823, 0.6983], ["O", 0.8043, 0.9111, 0.7547], ["Al", 0.2189, 0.5965, 0.7153], ["Y", 0.5821, 0.4834, 0.8086], ["Y", 0.854, 0.3725, 0.9393], ["O", 0.235, 0.7649, 0.7114], ["O", 0.3692, 0.9916, 0.8236], ["O", 0.294, 0.1433, 0.6257], ["Y", 0.603, 0.6371, 0.9396], ["O", 0.8452, 0.6741, 0.6229], ["Y", 0.6791, 0.5078, 0.883], ["Al", 0.8564, 0.739, 0.8342], ["O", 0.8678, 0.0173, 0.9101], ["Al", 0.3167, 0.3311, 0.9404], ["O", 0.4522, 0.4672, 0.9645], ["O", 0.8265, 0.9601, 0.6778], ["Al", 0.8331, 0.9724, 0.6407], ["N", 0.6772, 0.8176, 0.6261], ["O", 0.145, 0.8214, 0.956], ["O", 0.2543, 0.5547, 0.6768], ["Al", 0.9822, 0.6725, 0.6417], ["O", 0.5429, 0.8595, 0.9098], ["N", 0.4702, 0.3893, 0.9116], ["Y", 0.4862, 0.4067, 0.7355], ["O", 0.6735, 0.8309, 0.9638], ["O", 0.4141, 0.7848, 0.7963], ["Al", 0.1516, 0.9951, 0.6407], ["Al", 0.0722, 0.3455, 0.8373], ["O", 0.3343, 0.6684, 0.9644], ["O", 0.8235, 0.1212, 0.6272], ["Al", 0.8565, 0.4195, 0.6542], ["Y", 0.7117, 0.2934, 0.7678], ["O", 0.5101, 0.3524, 0.8516], ["Y", 0.8106, 0.7184, 0.7588], ["N", 0.7022, 0.3606, 0.8093], ["N", 0.8316, 0.2797, 0.6776], ["N", 0.559, 0.7258, 0.6756], ["Y", 0.2857, 0.2932, 0.6583], ["O", 0.8406, 0.1915, 0.9625], ["O", 0.5796, 0.6071, 0.7648], ["N", 0.9708, 0.1767, 0.8615], ["O", 0.9932, 0.7222, 0.739], ["N", 0.5854, 0.9281, 0.7239], ["Y", 0.7024, 0.0018, 0.9391], ["Y", 0.9005, 0.5288, 0.7155], ["Y", 0.9976, 0.1288, 0.7699], ["Y", 0.3176, 0.3211, 0.8734], ["O", 0.3607, 0.9534, 0.8923], ["O", 0.1159, 0.4782, 0.8102], ["N", 0.4995, 0.0132, 0.9558], ["Y", 0.7343, 0.8561, 0.8753], ["Al", 0.416, 0.5765, 0.6898], ["O", 0.3798, 0.4784, 0.8153], ["Y", 0.4816, 0.186, 0.9325], ["O", 0.1358, 0.7539, 0.793]]}, "definitions": "The barrier for holes is the channel's valence edge less the insulator's, and that for electrons is the insulator's conduction edge less the channel's. By our own rule, the glass's valence edge passes over one filled level for every 20 anions, which in oxides usually puts it 0.2 to 0.7 eV under the highest, and with nitrogen can put it further. Its conduction edge passes over up to as many empty levels that are spread over fewer than ten atoms.", "run_times": ["r²SCAN and HSE06 on the channel's crystal (4 atoms): 11 s on 16 vCPUs (Intel Xeon).", "melt, quench and vibrations of the glass with PET-MAD, 6 runs (109 atoms): 2,263 to 2,664 s each on 4 vCPUs (AMD EPYC).", "r²SCAN relaxation of the glass in the DFT code, 6 runs (109 atoms): 154 to 628 s each on 16 vCPUs (AMD EPYC, Intel Xeon).", "levels of the glass in the DFT code, once with HSE06 and twice with dielectric-dependent PBE0, 6 runs (109 atoms): 159 to 283 s each on 16 vCPUs (AMD EPYC).", "melt and quench of the insulator on the channel with PET-MAD, 10 runs (294 atoms): 724 to 4,471 s each on 16 vCPUs (AMD EPYC, Intel Xeon).", "r²SCAN relaxation of the stack in the DFT code, 10 runs (384 atoms): 407 to 1,516 s each on 16 vCPUs (AMD EPYC, Intel Xeon)."]}